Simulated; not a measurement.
{"material": "Tb on AlN(0001)", "family": "contacts to nitride semiconductors", "design": {"semiconductor": "AlN", "face": "(0001)", "contact": "Tb"}, "name": "Tb on AlN(0001)", "semiconductor": "AlN", "semiconductor_face": "(0001)", "contact": "Tb", "contact_structure": "hcp", "contact_space_group": "P6_3/mmc", "spin": "none, so any magnetic order is left out", "terminating_element": null, "segregated_element": null, "method": "Periodic cells of alternating semiconductor and contact, each with two interfaces and its own orientation of the contact, which takes the strain. The learned potential PET-MAD chose each cell's endings and arrangement. Our DFT code then relaxed all but the semiconductor's middle in r²SCAN (PAW, 480 eV). That build's own runs of the bulk crystals set its energies and levels against tables of the crystals' lattices, energies of formation and HSE06 band edges. Those tables and the comparison with measurements were made beforehand, with older builds of our DFT code. A barrier joins r²SCAN's Fermi level to the bulk's HSE06 band edges through the electrostatic potential in that middle, with spin–orbit coupling in the valence edge. It is the named face's, and the interface energy is the mean of that face's and the opposite one's. The interface energy is against the bulk semiconductor and the strained contact, whose strain energy is the learned potential's, at the chemical potentials given, which are in the middle of any range that is left free, and against the pure element for any added atoms. That with no reservoir has each cell at the potentials that favour it least, of those that the two crystals allow. A relaxation has settled once its forces are under 0.12 eV/Å and the next step promises under 0.03 eV, or once they are under 0.35 eV/Å and two steps have gained under 0.03 eV.", "check_against_measurements": {"summary": "This method failed its comparison with measurements on such contacts. Against published electron barriers of 13 contacts on GaN and AlN, it was 1.16 eV off (root mean square), though studies of n-type and p-type layers differ by more than that among themselves. Within one study, the difference between two contacts was 1.00 eV off, which is worse than the 0.42 eV of predicting none. AlGaN₂, BN, most compounds and interface energies are unchecked. That comparison came before the search was made to favour stoichiometric faces, and a rerun of most of its cases was still worse than predicting none. The calculated gaps of GaN and AlN are 3.15 and 5.61 eV, against a measured 3.43 (Liu et al., MRS Proceedings) and 6.02 (Physical Review B 82, 075208, 2010). So these values are this method's, and aren't known to be a real contact's.", "properties": {}}, "notes": ["with one cell, the barrier is that of the arrangement found, and another search could give a different one", "on this polar face the barrier is rough, as the potential's slope in the semiconductor's middle is followed in a straight line to the face", "the 4f electrons of Tb are held in the core, as for a trivalent atom", "every interface is clean and at 0 K; the search lets the outer 3 to 4 Å of each crystal mix, which for a reactive metal can take up most or all of the contact, as that may be only 11 Å thick", "the search is short and can miss the lowest arrangement, and the barriers have no image lowering or band bending", "the k-mesh is shifted to leave out the zone's centre, so states at a band's very edge aren't sampled; a negative barrier means that the Fermi level lies in the band, and its size is rough", "VASP supplied the band edges' small steps from the k-mesh to the true extrema, and the spin–orbit shift", "the learned potential was given Y in place of Tb", "in choosing the cells, any more or less N than a stoichiometric face has was priced at whichever end of the semiconductor's range of chemical potentials favours it least", "the search could add or remove outer atoms, so the element that meets the contact needn't be the one that usually ends this face"], "caution": "Some of these results are doubtful; see the notes after them.", "electron_barrier_eV": 1.36, "hole_barrier_eV": 4.25, "hse06_band_gap_eV": 5.61, "interface_energy_J_per_m2": 0.08, "interface_energy_with_no_reservoir_J_per_m2": 1.25, "values_are": "means over the cells", "cells_without_a_result": 0, "barrier_standard_error_eV": 0.27, "barrier_standard_error_is": "from the 0.27 eV by which such a contact's cells usually scatter", "chemical_potentials_against_the_elements_eV": {"Al": -1.63, "N": -1.63, "Tb": 0.0}, "cells": [{"contact_face": "(0001)", "contact_strains_percent": [-1.8, -1.8], "area_angstrom2": 33.4, "formula": "Al36N39Tb15", "electron_barrier_eV": 1.36, "hole_barrier_eV": 4.25, "interface_energy_J_per_m2": 0.08, "rough_electron_barrier_at_the_opposite_face_eV": 2.3, "k_mesh": [6, 6, 1], "largest_force_eV_per_angstrom": 0.086, "relaxation_settled": true, "thickest_mixed_layer_angstrom": 0.0, "contact_atoms": 15, "contact_atoms_over_3.6_angstrom_from_the_semiconductors": 9, "structure_from_the_learned_potential": {"lattice_angstrom": [[6.212, 0.0, 0.0], [-3.106, 5.38, 0.0], [-3.09, 1.8, 37.487]], "species": ["Tb", "Tb", "Tb", "Tb", "Tb", "Tb", "N", "N", "N", "N", "Al", "Al", "Al", "Al", "N", "N", "N", "N", "Al", "Al", "Al", "Al", "N", "N", "N", "N", "Al", "Al", "Al", "Al", "N", "N", "N", "N", "Al", "Al", "Al", "Al", "N", "N", "N", "N", "Al", "Al", "Al", "Al", "N", "N", "N", "N", "Al", "Al", "Al", "Al", "N", "N", "N", "N", "Al", "Al", "Al", "Al", "N", "N", "N", "N", "Al", "Al", "Al", "Al", "N", "N", "N", "Al", "N", "Al", "Al", "Al", "N", "N", "N", "Tb", "Tb", "Tb", "Tb", "Tb", "Tb", "Tb", "Tb", "Tb"], "cartesian_positions_angstrom": [[2.626, 0.868, -15.26], [2.589, 4.53, -15.259], [-0.565, 2.668, -15.26], [1.545, 2.688, -12.515], [-1.559, 4.48, -12.406], [4.652, 0.891, -12.149], [0.002, 5.374, -10.38], [4.654, 2.685, -10.38], [-0.001, 0.002, -10.379], [1.552, 2.688, -10.279], [0.014, 1.802, -9.668], [1.555, 4.463, -9.667], [3.087, 1.798, -9.669], [-1.554, 4.479, -9.623], [-0.006, 1.79, -7.792], [1.553, 4.487, -7.791], [3.109, 1.789, -7.793], [-1.554, 4.482, -7.77], [1.552, 2.689, -7.174], [3.112, 0.002, -7.159], [4.658, 2.681, -7.159], [6.205, 0.003, -7.159], [-0.001, -0.001, -5.282], [-1.554, 2.688, -5.282], [3.106, -0.001, -5.282], [1.552, 2.689, -5.29], [1.552, 4.481, -4.669], [3.104, 1.793, -4.669], [-1.554, 4.482, -4.669], [0.0, 1.793, -4.669], [1.553, 4.483, -2.781], [3.106, 1.793, -2.781], [-1.553, 4.483, -2.781], [0.0, 1.793, -2.781], [0.0, 0.0, -2.193], [-1.553, 2.69, -2.193], [3.106, 0.0, -2.193], [1.553, 2.69, -2.193], [0.0, 0.0, -0.294], [-1.553, 2.69, -0.294], [3.106, 0.0, -0.294], [1.553, 2.69, -0.294], [1.553, 4.483, 0.294], [3.106, 1.793, 0.294], [-1.553, 4.483, 0.294], [0.0, 1.793, 0.294], [1.553, 4.483, 2.193], [3.106, 1.793, 2.193], [-1.553, 4.483, 2.193], [0.0, 1.793, 2.193], [0.0, 0.0, 2.781], [-1.553, 2.69, 2.781], [3.106, 0.0, 2.781], [1.553, 2.69, 2.781], [0.004, -0.011, 4.707], [-1.545, 2.699, 4.708], [3.094, 0.002, 4.707], [1.553, 2.69, 4.669], [1.544, 4.471, 5.243], [3.1, 1.808, 5.243], [-1.553, 4.483, 5.288], [0.016, 1.792, 5.244], [0.036, 1.776, 7.141], [1.521, 4.464, 7.14], [3.106, 1.833, 7.14], [-1.551, 4.484, 7.331], [4.697, 2.606, 7.709], [6.122, 0.011, 7.71], [3.161, 0.076, 7.71], [1.554, 2.692, 7.802], [3.084, 0.129, 9.625], [-1.428, 2.646, 9.624], [3.008, 5.296, 9.624], [-1.551, 4.483, 9.521], [1.553, 2.691, 9.72], [3.183, 1.943, 10.354], [1.389, 4.476, 10.356], [0.091, 1.654, 10.354], [3.529, 2.533, 12.166], [0.428, 1.061, 12.167], [0.705, 4.482, 12.168], [-1.553, 4.487, 12.701], [1.554, 2.693, 13.162], [4.66, 0.9, 13.174], [2.59, 0.871, 16.425], [-0.518, 2.712, 16.428], [2.629, 4.483, 16.424], [1.568, 2.692, 19.286], [-1.539, 4.486, 19.321], [4.673, 0.899, 19.293]]}, "structure_relaxed_in_r2scan": {"lattice_angstrom": [[6.212, 0.0, 0.0], [-3.106, 5.38, 0.0], [-3.08, 1.83, 37.424]], "species": ["Tb", "Tb", "Tb", "Tb", "Tb", "Tb", "N", "N", "N", "N", "Al", "Al", "Al", "Al", "N", "N", "N", "N", "Al", "Al", "Al", "Al", "N", "N", "N", "N", "Al", "Al", "Al", "Al", "N", "N", "N", "N", "Al", "Al", "Al", "Al", "N", "N", "N", "N", "Al", "Al", "Al", "Al", "N", "N", "N", "N", "Al", "Al", "Al", "Al", "N", "N", "N", "N", "Al", "Al", "Al", "Al", "N", "N", "N", "N", "Al", "Al", "Al", "Al", "N", "N", "N", "Al", "N", "Al", "Al", "Al", "N", "N", "N", "Tb", "Tb", "Tb", "Tb", "Tb", "Tb", "Tb", "Tb", "Tb"], "cartesian_positions_angstrom": [[2.635, 0.843, -15.236], [2.594, 4.542, -15.238], [-0.589, 2.658, -15.234], [1.552, 2.693, -12.51], [-1.557, 4.485, -12.401], [4.658, 0.895, -12.194], [-0.001, 5.375, -10.311], [4.655, 2.694, -10.311], [0.005, 0.001, -10.31], [1.553, 2.69, -10.228], [0.008, 1.801, -9.669], [1.555, 4.472, -9.668], [3.095, 1.797, -9.669], [-1.553, 4.483, -9.605], [-0.003, 1.793, -7.757], [1.554, 4.486, -7.756], [3.108, 1.791, -7.757], [-1.553, 4.483, -7.731], [1.553, 2.69, -7.182], [3.114, 0.004, -7.169], [4.658, 2.681, -7.169], [6.205, 0.005, -7.17], [-0.0, 0.001, -5.267], [-1.553, 2.689, -5.267], [3.107, 0.0, -5.267], [1.553, 2.69, -5.271], [1.553, 4.482, -4.685], [3.105, 1.793, -4.685], [-1.553, 4.483, -4.685], [0.0, 1.794, -4.685], [1.553, 4.483, -2.781], [3.106, 1.793, -2.781], [-1.553, 4.483, -2.781], [0.0, 1.793, -2.781], [0.0, 0.0, -2.193], [-1.553, 2.69, -2.193], [3.106, 0.0, -2.193], [1.553, 2.69, -2.193], [0.0, 0.0, -0.294], [-1.553, 2.69, -0.294], [3.106, 0.0, -0.294], [1.553, 2.69, -0.294], [1.553, 4.483, 0.294], [3.106, 1.793, 0.294], [-1.553, 4.483, 0.294], [0.0, 1.793, 0.294], [1.553, 4.483, 2.193], [3.106, 1.793, 2.193], [-1.553, 4.483, 2.193], [0.0, 1.793, 2.193], [0.0, 0.0, 2.781], [-1.553, 2.69, 2.781], [3.106, 0.0, 2.781], [1.553, 2.69, 2.781], [0.002, -0.01, 4.691], [-1.546, 2.697, 4.691], [3.096, 0.004, 4.69], [1.553, 2.69, 4.664], [1.543, 4.473, 5.256], [3.102, 1.806, 5.256], [-1.552, 4.483, 5.299], [0.014, 1.79, 5.255], [0.03, 1.773, 7.14], [1.521, 4.467, 7.14], [3.108, 1.829, 7.142], [-1.554, 4.483, 7.26], [4.697, 2.627, 7.736], [6.139, -0.001, 7.737], [3.141, 0.063, 7.736], [1.552, 2.69, 7.819], [3.078, 0.126, 9.624], [-1.431, 2.65, 9.625], [3.01, 5.292, 9.625], [-1.553, 4.483, 9.708], [1.554, 2.689, 9.718], [3.18, 1.944, 10.386], [1.384, 4.471, 10.386], [0.094, 1.653, 10.386], [3.533, 2.535, 12.165], [0.43, 1.051, 12.164], [0.697, 4.48, 12.164], [-1.553, 4.482, 12.877], [1.553, 2.689, 13.224], [4.66, 0.896, 13.241], [2.592, 0.889, 16.521], [-0.522, 2.75, 16.521], [2.648, 4.515, 16.522], [1.574, 2.717, 19.289], [-1.533, 4.511, 19.363], [4.679, 0.925, 19.296]]}}], "notes_on_the_results": {"notes": ["in cell 1 the two interfaces together hold much more N than the semiconductor's formula gives, as the search could add and remove atoms; a real contact with less N to draw on could have another barrier", "the search could add or remove atoms at the chemical potentials given, as if from a reservoir, and the interface energy includes what that gained; had the two crystals been their only source, with pure elements left over, the same cells would give 1.25 J/m², or less if those elements reacted in turn", "the bulk lattices, and any relaxation that isn't's, with its printed forces, are from older builds, which hold a lanthanide's 4f shell in the core by other PAW files: pslibrary's, with an added f projector"]}, "run_times": ["structure search with the learned potential PET-MAD (90 atoms): 479 s on 16 vCPUs (AMD EPYC).", "r²SCAN relaxation in our DFT code (90 atoms): 253 s on 16 vCPUs (AMD EPYC).", "r²SCAN single point of a contact's cell in our DFT code (90 atoms): 87 s on 16 vCPUs (AMD EPYC).", "r²SCAN single point of the bulk semiconductor in our DFT code (4 atoms): 5 s on 16 vCPUs (Intel Xeon).", "r²SCAN single points of the bulk references in our DFT code, 2 runs (2 to 4 atoms): 5 s each on 8 vCPUs (AMD EPYC, Intel Xeon).", "r²SCAN single points of the bulk references in our DFT code, 2 runs (1 to 2 atoms): 4 to 7 s each on 16 vCPUs (AMD EPYC)."]}